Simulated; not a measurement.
{"formula": "MoSeS", "space_group": "R3m", "property": "self-trapping of a carrier as a small polaron", "of": {"carrier": "electron"}, "method": {"name": "r²SCAN+rVV10 supercell at one k-point, searched from several distortions in PBEsol, with the carrier's self-interaction avoided by taking its energy from an orbital of the distorted, neutral cell and its forces from a run with a twentieth of it", "program": "VASP 6.6.1, with our DFT code for the permittivities", "known_error": "In 34 cases in oxides and halides, of which only three were free holes, it agreed with measurement on whether a carrier traps itself."}, "notes": ["A starting distortion around a single atom was calculated for Mo, and for no other element."], "caution": "The crystal's structure or ground state is in some doubt; see the notes after the results.", "values": {"trapping_energy_eV": 0.0}, "structure": {"cell": {"a": 3.241, "c": 19.07}, "sites": [["Mo", "3a", 0, 0, 0], ["Se", "3a", 0, 0, 0.2447], ["S", "3a", 0, 0, 0.4131]], "relaxed_in": "r²SCAN+rVV10", "starting_structure": "a calculated one from the Open Quantum Materials Database"}, "ground_state": {"method": "r²SCAN+rVV10", "program": "our DFT code", "energy_above_hull_meV_per_atom": 7, "magnetic_order": "none"}, "notes_on_the_results": {"notes": ["The supercell has 48 atoms, and its images lie 9.8 Å apart. In that cell, at one mean-value k-point, away from Γ, VASP relaxed two starting distortions with PBEsol, in which none bound the electron, and then the likeliest of them with r²SCAN+rVV10. In r²SCAN+rVV10, at that k-point, the undistorted cell's lowest empty orbital is 76% on Mo, 16% on Se and 8% on S, counting only what lies within spheres about the atoms, which would miss much of it if it is s-like.", "No self-trapped electron was found. From the likeliest starting structure it spread too far to count as localised in both functionals, even when the forces that it exerts on the atoms were artificially increased. So the trapping energy is given as 0. A large polaron, wider than the cell, isn't ruled out.", "The remaining notes are on the crystal's structure and ground state.", "At its size, the gap in r²SCAN+rVV10 is typically 20 to 40% too narrow, by our tests, and can be under half the real one."]}, "run_times": {"this_property": ["Our DFT code, r²SCAN single point, 2 runs (3 atoms): 3 s (196 k-points) and 4 s (722 k-points) on 4 vCPUs (AMD EPYC).", "Our DFT code, r²SCAN single point with band energies, 2 runs (3 atoms, 196 k-points): 4 s (bands at 37 k-points) and 6 s (bands at 151 k-points) on 4 vCPUs (AMD EPYC).", "Our DFT code, r²SCAN DFPT Γ-point phonons, permittivity and Born charges with their ground state (3 atoms, 338 k-points, further k-points of its own for the field's response): 28 s on 4 vCPUs (AMD EPYC)."]}}